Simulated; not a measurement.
{"formula": "Sr6V9O2S22", "space_group": "P-1", "property": "band gap and magnetic moments under pressure", "method": {"name": "r²SCAN, from cells of slightly less and more volume with the shape and atoms relaxed, at 0 K", "program": "dft", "known_error": "In our tests of r²SCAN on nine mostly stiff crystals without moments, the gap's dE/d ln V was on average 1.0 eV from the measured one and its dE/dP 7 meV per GPa, though a soft crystal's error per GPa can be many times that, and those tests say nothing of a magnet's slopes."}, "notes": ["The remaining notes are on the crystal's structure and ground state.", "r²SCAN can choose the wrong magnetic order, or give one to a crystal that really has none."], "caution": "Some of these results are doubtful; see the notes after them.", "values": {"gap_slope_with_pressure_meV_per_GPa": 10.1, "gap_slope_with_log_volume_eV": -0.51, "least_direct_gap_slope_with_log_volume_eV": -0.57, "log_moment_slope_with_log_volume": 0.38, "hydrostatic_bulk_modulus_GPa": 50.6}, "structure": {"cell": {"a": 8.935, "b": 12.647, "c": 15.491, "alpha": 78.9, "beta": 89.97, "gamma": 69.87}, "sites": [["Sr", "2i", 0.0202, 0.1617, 0.2958], ["Sr", "2i", 0.0981, 0.1687, 0.0125], ["Sr", "2i", 0.1296, 0.1713, 0.6198], ["Sr", "2i", 0.3672, 0.8429, 0.8812], ["Sr", "2i", 0.4095, 0.8309, 0.498], ["Sr", "2i", 0.4645, 0.8312, 0.2032], ["V", "2i", 0.0182, 0.9584, 0.1715], ["V", "2i", 0.0542, 0.5033, 0.6087], ["V", "2i", 0.1022, 0.4994, 0.8085], ["V", "2i", 0.1996, 0.4955, 0.0391], ["V", "2i", 0.2391, 0.4991, 0.2427], ["V", "2i", 0.3258, 0.5009, 0.4766], ["V", "2i", 0.3737, 0.5046, 0.6762], ["V", "2i", 0.4631, 0.4985, 0.9048], ["V", "2i", 0.4792, 0.0347, 0.3273], ["O", "2i", 0.0548, 0.895, 0.8501], ["O", "2i", 0.4488, 0.1112, 0.6493], ["S", "2i", 0.0168, 0.3921, 0.0787], ["S", "2i", 0.046, 0.9093, 0.5132], ["S", "2i", 0.05, 0.6209, 0.1353], ["S", "2i", 0.0981, 0.3747, 0.296], ["S", "2i", 0.122, 0.6055, 0.3548], ["S", "2i", 0.1479, 0.8998, 0.2984], ["S", "2i", 0.1621, 0.3848, 0.5053], ["S", "2i", 0.1722, 0.9029, 0.0699], ["S", "2i", 0.1799, 0.1012, 0.8269], ["S", "2i", 0.1867, 0.6345, 0.5638], ["S", "2i", 0.2387, 0.3714, 0.7193], ["S", "2i", 0.2631, 0.6181, 0.7821], ["S", "2i", 0.3039, 0.3813, 0.932], ["S", "2i", 0.3203, 0.907, 0.6751], ["S", "2i", 0.3256, 0.0933, 0.4281], ["S", "2i", 0.329, 0.6293, 0.9931], ["S", "2i", 0.3472, 0.0931, 0.2004], ["S", "2i", 0.3875, 0.3751, 0.1507], ["S", "2i", 0.4176, 0.6052, 0.2075], ["S", "2i", 0.4468, 0.3927, 0.3654], ["S", "2i", 0.4548, 0.0909, 0.9848], ["S", "2i", 0.4743, 0.6228, 0.4165]], "relaxed_in": "r²SCAN", "starting_structure": "a measured one from the Crystallography Open Database"}, "ground_state": {"method": "r²SCAN", "program": "dft", "energy_above_hull_meV_per_atom": 0, "band_gap_eV": 0.37, "magnetic_order": "ferromagnetic", "kind_of_order_is_decided_in_this_method": false}, "notes_on_the_results": {"notes": ["With 1% less and more volume (steps of 0.01 in ln V), and the shape and atoms relaxed, in the same magnetic order, the pressure changes by +0.52 and −0.49 GPa, which is a bulk modulus of 50.6 GPa. Each 1% of volume changes a by 0.28%, b by 0.42% and c by 0.27%, and the angles too.", "The r²SCAN gap changes by +5 meV when squeezed and by −5 meV when stretched, so dE/d ln V is −0.51 eV and dE/dP is 10.1 meV per GPa.", "The least direct gap changes by +6 meV when squeezed and by −6 meV when stretched, so its dE/d ln V is −0.57 eV and its dE/dP is 11.3 meV per GPa.", "The integral of the spin density's size, which is 0.37 μB per atom, changes by −0.38% when squeezed and by +0.37% when stretched, so d ln m/d ln V is 0.38. The net moment doesn't change.", "A slope of under 1 eV in the volume is within the method's error, so even its sign is unsure.", "The remaining notes are on the crystal's structure and ground state.", "The crystal's relaxation began in space group R-3 with 39 atoms in the primitive cell, and didn't keep that symmetry.", "The magnetic order is undecided, since an order that lay near or below parallel spins in rougher runs has no final run on this structure.", "Without a U, the gap in r²SCAN of a compound with moments on an open d shell can be several times too narrow."]}, "run_times": {"this_property": ["r²SCAN relaxation in a fixed cell, 9 runs (156 atoms, 18 k-points, spin-polarised): from 8.9 min (1 step) to 34 min (6 steps) on 16 vCPUs (AMD EPYC), summing to 4.0 h.", "r²SCAN single point, 3 runs (78 atoms, 30 k-points, spin-polarised): 2.3 to 3.2 min each on 16 vCPUs (AMD EPYC), summing to 8.0 min.", "r²SCAN single point with band energies, 3 runs (78 atoms, 30 k-points, spin-polarised): from 3.9 min (bands at 42 k-points) to 4.5 min (bands at 43 k-points) on 16 vCPUs (AMD EPYC), summing to 12 min.", "Together these used 70 vCPU-hours."]}}